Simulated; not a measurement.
{"material": "amorphous SiO₂/largely crystalline HfO₂ with an oxide layer of Po, at 3.6×10¹⁴ cations/cm²", "family": "thinner and thicker dipole layers between amorphous silica and largely crystalline hafnia", "design": {"dopant": "Po", "codopant": null, "share": 50, "cations": 4}, "added_cations_1e14_per_cm2": {"Po": 3.63}, "method": "Learned potentials made this structure. NEP89 quenched the two films, and PET-MAD relaxed them, and then, with every mass set to 25 u, melted the middle of the stack at 5000 K, held it at 3200 K for 4.5 ps, cooled it to 1400 K in 9 ps and then to 100 K, and relaxed it. r²SCAN at 500 eV (PAW, Γ point, dipole correction) then relaxed it for up to 12 steps, towards 0.12 eV/Å. Atoms tagged 0 stayed where the potentials put them, and those tagged 2 moved as one body. The undoped stacks' and crystalline oxides' values were calculated beforehand in the DFT code, with the same PAW files. A threshold shift is the vacuum step of a blank, which is the same stack with a layer of HfO₂, less this stack's. The blank's layer has as many cations as this one. What HSE06 adds to the blank is taken from a blank with eight. No cell was tested for whether bonds still join the silica to the hafnia.", "check_against_measurements": "At this dose the method failed its check. With La, Al and Y, mean shifts from the blank were 0.165 V off, where predicting no shift gives 0.166, though the three came out in the measured order. From the stack with no layer, which wasn't the check's zero, they were 0.05 V off. The measured values were interpolated or scaled from other doses, and the other elements and quantities are unchecked at this one. No measured shift was compared for Po.", "limits": "There is no silicon channel, gate metal or fixed charge, and the layer was put at the interface by hand. The potentials have no explicit long-range electrostatics. PET-MAD's energies favour large dipoles more than r²SCAN's do, so it probably exaggerates differences between layers. The slab's free faces can set its gap. The melt's height is fixed by an assumed volume for each oxide, which the added thickness mostly repeats.", "note": "This is one small glass. Its step scatters from glass to glass by 0.6 to 1.2 V, depending on the layer, so only the mean of many is a prediction. A state's shares are as the DFT code divides it among the atoms, and another division would give other shares.", "zero_of_the_shifts": "The blank only adds HfO₂ to HfO₂, which should shift nothing, yet its vacuum step lies 0.21 ± 0.05 V from that of the stack with no layer, for an unknown cause. So the zero of these shifts is unsure by about that much, and those from the blank were mostly more negative than the measured ones.", "threshold_shift_of_all_cells_V": {"mean": -0.795, "standard_error": 0.072, "cells": 125, "mean_from_the_stack_with_no_layer": -0.567}, "r2SCAN": {"vacuum_step_hafnia_less_silica_eV": -0.275, "slab_gap_eV": 2.404, "highest_filled_state_shares": {"O": 0.95, "Si": 0.0, "Hf": 0.05, "Po": 0.0}, "lowest_empty_state_shares": {"O": 0.47, "Si": 0.0, "Hf": 0.08, "Po": 0.45}, "threshold_shift_V": -0.897, "largest_force_left_eV_per_angstrom": 0.905, "dopants": {"Po": {"effective_coordination_number": 3.2, "oxygen_bond_angstrom": 2.065, "share_of_its_oxygens_on_Si": 0.21, "share_of_its_oxygens_on_Hf": 0.79}}, "Si_O_Si_bridges": 43, "oxygens_on_one_Si": 10, "O_O_bonds": 0}, "structure_from_the_learned_potentials": {"cell_angstrom": [10.5, 10.5, 28.0], "elements": "O Si O Si O O O Si O O Si Si O O Si Si O Si O Si O O O O O O Si O O Si Si O Si O O O O O O O O O Si O Si Si Si Si O O O O O O O O Si Si O O O O Si Si O O Si O O O O Si O O Hf O Hf O O O O O O O Hf Hf O Hf O O O O O O O O O O O Hf O Hf O O O Hf Hf O Hf O Hf O O O O Hf O O O O O Hf Hf Hf O Hf O Hf O O O O O Hf Hf O Hf Hf Hf O Hf O Hf O O O O Po O O O Po Po O Po O", "tags": "100110101110011100010110001110011100100000011001011110001000101100111110121121111111111222122111222222212111222122212121222111112221211222211122111111111111", "positions_angstrom": [[6.361, 0.922, 12.426], [8.084, 5.656, 6.52], [2.458, 1.23, 7.716], [0.884, 1.473, 12.063], [5.588, 8.179, 13.438], [4.621, 7.228, 5.425], [2.601, 2.977, 9.74], [8.967, 0.831, 7.104], [7.705, 8.208, 12.316], [5.86, 8.339, 10.549], [3.021, 3.274, 11.278], [7.81, 8.662, 6.722], [7.625, 8.585, 8.355], [8.42, 6.76, 10.426], [2.913, 6.227, 11.094], [6.653, 9.28, 9.485], [8.011, 5.58, 8.148], [2.859, 3.557, 5.687], [8.404, 7.239, 6.193], [9.03, 7.8, 11.499], [5.014, 1.647, 7.163], [2.241, 4.878, 16.521], [8.609, 4.584, 12.553], [6.356, 9.006, 6.09], [0.539, 3.223, 7.885], [4.599, 8.04, 7.888], [6.985, 1.281, 10.982], [9.41, 4.358, 10.061], [6.09, 10.189, 14.872], [5.016, 5.669, 5.839], [3.93, 6.607, 8.315], [9.754, 9.03, 10.752], [1.209, 7.397, 9.076], [2.426, 4.765, 11.566], [9.648, 1.973, 6.156], [4.716, 5.544, 7.417], [0.684, 0.646, 10.652], [10.43, 6.488, 8.872], [6.643, 5.344, 5.755], [5.637, 10.237, 8.678], [2.336, 6.854, 8.072], [2.965, 3.714, 7.299], [6.07, 1.26, 8.31], [7.531, 10.383, 10.338], [6.164, 7.696, 12.028], [10.417, 3.417, 6.366], [4.815, 8.59, 6.359], [9.217, 5.744, 13.566], [9.85, 0.458, 8.399], [0.047, 2.872, 11.968], [5.479, 2.222, 14.409], [2.421, 2.023, 12.103], [4.001, 6.185, 9.887], [3.967, 4.629, 5.092], [7.546, 1.38, 7.663], [0.984, 8.976, 8.964], [6.586, 1.04, 14.076], [3.644, 0.997, 6.574], [3.87, 9.921, 6.144], [9.304, 4.615, 6.135], [4.612, 3.42, 11.631], [1.226, 3.705, 5.384], [9.07, 5.765, 9.347], [9.2, 3.545, 11.439], [8.76, 9.914, 6.317], [3.258, 1.998, 5.328], [10.489, 10.07, 9.659], [2.98, 9.637, 13.715], [6.065, 1.962, 9.786], [8.14, 2.364, 11.229], [0.433, 0.627, 13.349], [2.073, 2.758, 8.251], [10.259, 2.041, 16.339], [3.3, 9.178, 21.086], [3.167, 1.433, 18.776], [8.866, 9.256, 14.514], [1.548, 8.064, 21.372], [7.452, 8.458, 16.927], [2.134, 2.917, 14.76], [1.945, 10.343, 18.652], [7.975, 6.332, 14.401], [2.926, 7.334, 15.023], [5.273, 8.02, 19.207], [4.763, 0.066, 19.021], [4.387, 9.016, 15.043], [4.071, 5.966, 16.18], [4.35, 4.828, 14.296], [10.299, 0.151, 22.474], [8.547, 4.248, 22.9], [5.046, 4.248, 22.908], [10.464, 4.206, 17.613], [8.55, 1.442, 22.849], [1.55, 9.502, 22.898], [10.374, 5.079, 14.432], [8.357, 2.913, 19.189], [1.503, 2.575, 19.2], [10.298, 9.178, 21.085], [8.547, 9.5, 22.9], [5.048, 6.691, 22.851], [3.3, 5.398, 22.476], [10.295, 1.401, 20.89], [3.3, 0.147, 22.477], [1.545, 6.692, 22.843], [5.033, 4.211, 16.779], [1.544, 1.444, 22.847], [0.03, 9.133, 18.216], [10.108, 2.245, 18.442], [3.345, 7.095, 12.387], [6.798, 0.149, 22.477], [3.301, 3.928, 21.086], [8.547, 2.813, 21.374], [3.536, 1.726, 16.9], [6.794, 3.929, 21.087], [3.3, 1.401, 20.894], [5.049, 9.499, 22.904], [0.671, 3.803, 15.724], [6.793, 6.652, 20.895], [3.29, 6.816, 17.81], [6.796, 9.18, 21.084], [0.171, 7.117, 17.343], [10.298, 6.65, 20.89], [8.547, 8.064, 21.374], [6.797, 5.397, 22.478], [3.43, 8.768, 18.604], [6.697, 1.701, 17.46], [9.841, 0.397, 15.022], [8.7, 8.168, 19.255], [7.332, 8.191, 14.944], [1.551, 4.25, 22.9], [3.3, 6.651, 20.893], [5.052, 1.442, 22.853], [3.72, 9.384, 16.792], [8.55, 6.689, 22.844], [3.943, 2.933, 15.502], [6.442, 3.575, 18.3], [10.299, 3.926, 21.085], [5.048, 8.061, 21.375], [1.55, 2.812, 21.373], [10.299, 5.398, 22.473], [4.911, 2.862, 19.291], [7.052, 7.323, 18.532], [9.908, 6.923, 12.582], [5.047, 2.811, 21.377], [6.797, 1.403, 20.893], [0.248, 9.723, 16.37], [5.926, 6.085, 11.875], [1.64, 7.103, 10.61], [1.306, 5.86, 18.349], [8.094, 1.399, 14.466], [5.423, 7.365, 15.829], [7.046, 5.44, 18.134], [5.82, 4.365, 12.994], [6.844, 0.239, 18.813], [1.554, 8.027, 19.261], [1.852, 8.022, 13.483], [9.369, 0.341, 18.451]]}, "structure_after_r2SCAN": {"cell_angstrom": [10.5, 10.5, 28.0], "elements": "O Si O Si O O O Si O O Si Si O O Si Si O Si O Si O O O O O O Si O O Si Si O Si O O O O O O O O O Si O Si Si Si Si O O O O O O O O Si Si O O O O Si Si O O Si O O O O Si O O Hf O Hf O O O O O O O Hf Hf O Hf O O O O O O O O O O O Hf O Hf O O O Hf Hf O Hf O Hf O O O O Hf O O O O O Hf Hf Hf O Hf O Hf O O O O O Hf Hf O Hf Hf Hf O Hf O Hf O O O O Po O O O Po Po O Po O", "tags": "100110101110011100010110001110011100100000011001011110001000101100111110121121111111111222122111222222212111222122212121222111112221211222211122111111111111", "positions_angstrom": [[6.433, 1.004, 12.412], [8.084, 5.656, 6.52], [2.458, 1.23, 7.716], [0.993, 1.512, 11.982], [5.573, 8.339, 13.321], [4.621, 7.228, 5.425], [2.637, 3.022, 9.711], [8.967, 0.831, 7.104], [7.78, 8.314, 12.348], [5.936, 8.39, 10.53], [3.092, 3.323, 11.24], [7.81, 8.662, 6.722], [7.625, 8.585, 8.355], [8.435, 6.866, 10.416], [2.908, 6.261, 11.111], [6.702, 9.336, 9.481], [8.011, 5.58, 8.148], [2.859, 3.557, 5.687], [8.404, 7.239, 6.193], [9.077, 7.898, 11.486], [5.014, 1.647, 7.163], [2.875, 4.742, 16.222], [8.828, 4.643, 12.672], [6.356, 9.006, 6.09], [0.539, 3.223, 7.885], [4.599, 8.04, 7.888], [7.027, 1.364, 10.963], [9.386, 4.442, 10.1], [6.267, 10.332, 14.813], [5.016, 5.669, 5.839], [3.93, 6.607, 8.315], [9.768, 9.139, 10.746], [1.211, 7.399, 9.077], [2.441, 4.781, 11.558], [9.648, 1.973, 6.156], [4.716, 5.544, 7.417], [0.791, 0.68, 10.58], [10.43, 6.488, 8.872], [6.643, 5.344, 5.755], [5.637, 10.237, 8.678], [2.336, 6.854, 8.072], [2.965, 3.714, 7.299], [6.07, 1.26, 8.31], [7.577, 10.472, 10.3], [6.247, 7.777, 12.01], [10.417, 3.417, 6.366], [4.815, 8.59, 6.359], [9.423, 5.897, 13.58], [9.85, 0.458, 8.399], [0.137, 2.894, 11.848], [5.662, 2.438, 14.344], [2.529, 2.037, 12.027], [4.01, 6.221, 9.901], [3.967, 4.629, 5.092], [7.546, 1.38, 7.663], [0.984, 8.976, 8.964], [6.724, 1.211, 14.044], [3.644, 0.997, 6.574], [3.87, 9.921, 6.144], [9.304, 4.615, 6.135], [4.676, 3.518, 11.568], [1.226, 3.705, 5.384], [9.051, 5.826, 9.358], [9.273, 3.616, 11.473], [8.76, 9.914, 6.317], [3.258, 1.998, 5.328], [10.536, 10.107, 9.64], [2.96, 9.659, 13.671], [6.08, 1.998, 9.766], [8.123, 2.511, 11.264], [0.524, 0.706, 13.276], [2.073, 2.758, 8.251], [10.521, 2.358, 16.284], [3.815, 9.554, 20.981], [3.618, 1.706, 18.685], [9.099, 9.463, 14.521], [2.063, 8.44, 21.266], [7.755, 8.692, 16.907], [2.259, 2.876, 14.609], [2.334, 10.661, 18.59], [8.224, 6.52, 14.444], [3.148, 7.421, 15.086], [5.718, 8.277, 19.102], [5.206, 0.311, 18.844], [4.522, 9.179, 14.903], [4.438, 6.122, 16.169], [4.618, 5.012, 14.185], [10.814, 0.527, 22.369], [9.062, 4.625, 22.795], [5.561, 4.624, 22.802], [10.997, 4.543, 17.565], [9.065, 1.819, 22.744], [2.065, 9.879, 22.793], [10.704, 5.396, 14.407], [8.871, 3.246, 19.09], [2.018, 2.931, 19.107], [10.812, 9.555, 20.98], [9.062, 9.877, 22.795], [5.563, 7.067, 22.745], [3.814, 5.774, 22.371], [10.81, 1.777, 20.784], [3.815, 0.524, 22.372], [2.06, 7.068, 22.738], [5.525, 4.433, 16.61], [2.059, 1.82, 22.742], [0.452, 9.501, 18.16], [10.585, 2.56, 18.389], [3.294, 7.1, 12.433], [7.313, 0.525, 22.371], [3.816, 4.305, 20.98], [9.061, 3.189, 21.269], [3.952, 1.94, 16.801], [7.309, 4.306, 20.982], [3.815, 1.778, 20.789], [5.564, 9.876, 22.798], [1.042, 4.05, 15.641], [7.308, 7.028, 20.789], [3.58, 6.932, 17.798], [7.311, 9.556, 20.979], [0.513, 7.412, 17.369], [10.813, 7.027, 20.785], [9.062, 8.44, 21.269], [7.312, 5.774, 22.373], [3.888, 9.005, 18.508], [7.224, 1.938, 17.32], [10.026, 0.65, 14.987], [9.164, 8.526, 19.164], [7.554, 8.405, 14.956], [2.066, 4.626, 22.795], [3.814, 7.028, 20.788], [5.566, 1.818, 22.747], [3.94, 9.556, 16.692], [9.064, 7.066, 22.739], [4.029, 3.21, 15.404], [6.854, 3.831, 18.029], [10.814, 4.303, 20.98], [5.563, 8.438, 21.27], [2.065, 3.189, 21.268], [10.814, 5.774, 22.368], [5.438, 3.15, 19.167], [7.518, 7.554, 18.536], [10.012, 7.041, 12.516], [5.562, 3.188, 21.272], [7.312, 1.78, 20.787], [0.548, 10.006, 16.289], [6.086, 6.171, 11.885], [1.639, 7.117, 10.6], [1.581, 6.252, 18.527], [8.247, 1.581, 14.391], [5.676, 7.614, 15.747], [7.518, 5.702, 18.066], [5.957, 4.391, 12.888], [7.315, 0.536, 18.714], [2.001, 8.343, 19.182], [1.925, 7.99, 13.646], [9.754, 0.656, 18.408]]}, "run_times": ["melt and quench of 2 cells with the learned potential PET-MAD, 64 runs (156 atoms): 1,996 to 5,693 s each on 4 vCPUs (AMD EPYC, Intel Xeon).", "r²SCAN relaxation, 128 runs (156 atoms): 351 to 2,498 s each on 16 vCPUs (AMD EPYC, Intel Xeon).", "HSE06 single point, 4 runs (156 atoms): 860 to 1,402 s each on 16 vCPUs (AMD EPYC, Intel Xeon)."]}